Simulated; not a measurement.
{"formula": "CaV2Al20", "space_group": "Fd-3m", "property": "relaxed structure and formation energy", "method": {"name": "r²SCAN", "program": "dft", "known_error": "On alloys and other crystals with few anions or none in our tests, it missed measured formation enthalpies by 0.05 eV per atom and volumes by 1.5% on average. Its competing phases and elements may have used any of our builds. Put on one zero, their energies agreed within 0.13 meV per atom in nine of ten, but about one magnetic run in fifty ended in another state."}, "notes": ["A learned potential took the relaxation's first steps, and DFT finished it. No distortion of lower symmetry was looked for, except any that an order of spins or orbitals brings, so the crystal may be unstable against one.", "The hull is built from a list of measured and predicted phases of these elements, in the same method. Most of those were relaxed by a learned potential and then loosely by DFT, which in a few left the potential's cell as it was.", "In our tests the cohesive energies of 22 transition metals missed by 0.4 eV per atom on average, and a compound carries its elements' errors in proportion.", "The states at the Fermi level are averaged over about 0.1 eV.", "A label such as Al1 counts that element's sites, in the structure's order.", "The formation energy is relative to fcc Ca, bcc V and fcc Al.", "Our list of phases has no other structure of this formula, so none was compared."], "structure": {"origin_choice": 2, "cell": {"a": 14.428}, "sites": [["Ca", "8a", 0.125, 0.125, 0.125], ["V", "16d", 0.5, 0.5, 0.5], ["Al", "16c", 0, 0, 0], ["Al", "48f", 0.4862, 0.125, 0.125], ["Al", "96g", 0.059, 0.059, 0.3254]], "relaxed_in": "r²SCAN", "before_relaxation": {"source": "a guess, made by putting other elements into another crystal's structure, and relaxing or resizing it with learned potentials", "space_group": "Fd-3m", "origin_choice": 2, "cell": {"a": 14.423}, "sites": [["Ca", "8a", 0.125, 0.125, 0.125], ["V", "16d", 0.5, 0.5, 0.5], ["Al", "16c", 0, 0, 0], ["Al", "48f", 0.4883, 0.125, 0.125], ["Al", "96g", 0.0585, 0.0585, 0.326]]}}, "values": {"formation_energy_eV_per_atom": -0.182, "energy_above_hull_meV_per_atom": 0, "cohesive_energy_eV_per_atom": 3.8, "band_gap_eV": 0.0, "states_at_fermi_level_per_eV_per_atom": 0.3, "unenhanced_sommerfeld_coefficient_mJ_per_K2_per_mol_of_atoms": 0.7, "density_g_per_cm3": 3.01, "volume_Å3_per_atom": 16.32, "magnetic_order": "none", "dimensions_of_bonding": 3, "is_polar": false, "nearest_neighbours_Å": {"V–Al": 2.56, "Al–Al": 2.68, "Ca–Al": 3.12}, "neighbours": {"Ca": "16 Al (4 at 3.12 and 12 at 3.19 Å)", "V": "12 Al (6 at 2.56 and 6 at 2.79 Å) [icosahedron]", "Al1": "12 Al at 3.08 Å and 2 Ca at 3.12 Å", "Al2": "2 V at 2.56 Å and 10 Al (2 at 2.68 and 8 at 2.83 Å)", "Al3": "10 Al at 2.68 to 3.08 Å, 1 V at 2.79 Å and 1 Ca at 3.19 Å"}, "lowest_mixture_of_other_formulas": [{"formula": "Al", "share_of_atoms": 0.522}, {"formula": "VAl3", "space_group": "I4/mmm", "share_of_atoms": 0.348, "formation_energy_eV_per_atom": -0.336, "structure_is_from": "the Materials Project"}, {"formula": "CaAl2", "space_group": "Fd-3m", "share_of_atoms": 0.13, "formation_energy_eV_per_atom": -0.363, "structure_is_from": "the Materials Project"}], "energy_above_that_mixture_meV_per_atom": -18}, "notes_on_the_results": {"notes": ["The relaxed crystal is itself among the listed phases, one built by analogy with a form of EuV₂Al₂₀.", "No lower state came from starting with parallel or opposed spins."]}, "run_times": {"relaxation_and_ground_state": ["The learned potential PET-OMat, first guess at the structure, which DFT may not use (46 atoms): 8 s on 4 vCPUs (AMD EPYC).", "r²SCAN single point (46 atoms, 16 k-points, spin-polarised): 27 s on 4 vCPUs (AMD EPYC).", "r²SCAN single point, 6 runs: from 7 s (46 atoms, 4×4×4 k-mesh, light settings) to 33 s (92 atoms, 32 k-points, spin-polarised, light settings) on 16 vCPUs (AMD EPYC), summing to 92 s.", "r²SCAN relaxation (46 atoms, 4×4×4 k-mesh, 5 steps): 13 s on 16 vCPUs (AMD EPYC).", "r²SCAN single point with band energies (46 atoms, 4×4×4 k-mesh, bands at 32 k-points): 19 s on 16 vCPUs (AMD EPYC).", "Together these used 35 vCPU-minutes."]}}